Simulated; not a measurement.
{"title": "GeH₄(g) + H* → GeH₃* + H₂(g), at a surface Ga atom on H-covered GaN(0001)", "sort": "exchange with a surface group", "process": "epitaxy on GaN from the vapour, or its doping, pretreatment or contamination", "equation": "GeH₄(g) + H* → GeH₃* + H₂(g)", "surface": "H-covered GaN(0001): the face that ends in Ga. Three top atoms in four bear H. The site is a surface Ga atom. In the equation, * marks a group on the surface.", "molecules": ["germane"], "series": [{"series": "exchange with a surface group, as the reaction changes (crystal: GaN; face: (0001); cover of the other sites: H; at a surface Ga atom, with one top atom in four uncovered)", "what_changes": "the reaction", "here": "GeH₄(g) + H* → GeH₃* + H₂(g)"}, {"series": "exchange with a surface group, as the crystal changes (reaction: GeH₄(g) + H* → GeH₃* + H₂(g); face: (0001); cover of the other sites: H)", "what_changes": "the crystal", "here": "GaN, at a surface Ga atom, with one top atom in four uncovered"}, {"series": "exchange with a surface group, as the face changes (reaction: GeH₄(g) + H* → GeH₃* + H₂(g); crystal: GaN; cover of the other sites: H)", "what_changes": "the face", "here": "(0001), at a surface Ga atom, with one top atom in four uncovered"}], "method": {"slab": "The slab has 8 atomic layers, and was built at the bulk's r²SCAN+rVV10 lattice constants. Its lowest two layers are held, as is the underside's ending of H on three dangling bonds in four and BF₃ on the fourth. The top's reconstruction and cover were chosen, and weren't tested against others. For this record DFT relaxed all but the 45 held atoms of the slab's 126 (Ga₄₈B₃N₄₈H₁₈F₉), in a periodic cell of 11.01 by 11.01 Å at 120° (1.05 nm²) that is 27.5 Å high.", "dft": "Plane-wave PAW DFT in our DFT code, with a cutoff of 570 eV (around which the plane waves fade out), a 2×2 mesh of k-points shifted from Γ by 0.5 and 0.5 of a step, Gaussian smearing of 0.02 eV and a dipole correction. Each gas is one molecule in a box, at the same cutoff. Structures were converged on r²SCAN+rVV10's own forces, to 0.03 eV/Å unless a doubt says otherwise, by our optimiser, in which a learned potential only chooses the next point. Each energy is then a single point with a search for lower electronic states, magnetic ones included. The values in HSE06-D3(BJ), rev-vdW-DF2, RPBE and ωB97M-V are such single points on r²SCAN+rVV10's structures, and not those methods' own minima or saddles. RPBE has no dispersion term, so can put a state that dispersion binds, as it does a large adsorbed molecule, far too high.", "search": "Paths were searched with the potential PET-MAD (PET-MAD-S 1.6, learned from r²SCAN without spin), with D3(BJ) added. From 2 choices of reacting atoms it relaxed 102 poses with the bonds half made, tried to climb from 10 of them to saddles, and drove the bonds from 10 other starts, and found 20 paths, repeats included. A first search, which drew the gas to the group's own site, gave a higher path. This one drew it to the bare atoms beside that site. 2 of the lowest paths were then tried in DFT. The record gives one that runs downhill from the gas if there is one, and otherwise the lowest, preferring those without side reactions. Each saddle has a negative curvature in DFT, and was followed down on both sides. A lower path, or another reaction altogether, may exist. Any barrier between the gas and the path's start wasn't searched for in DFT.", "zero_point_terms": "They are harmonic, from the vibrations of 13 atoms at and around the reacting bonds, with all the others held. Each is for r²SCAN+rVV10's own states, and needn't suit a method whose value is between others.", "warnings": "The optimiser's points go through the program's interface for dynamics, which can warn of a trajectory's energy whenever the search jumps to an unrelated structure. A real change of electronic state at a given structure shows against its single point, and is then listed as a doubt."}, "known_errors": ["This sort of step hasn't been checked against measurements. Where 17 of our saddles' energies from the gas were set against experiments, mostly for small molecules on silicon and metals, r²SCAN+rVV10 was off by 0.38 eV on average (70% of their mean size), and too low in 16. On the same structures the error was 0.30 eV (55%) in rev-vdW-DF2, 0.28 eV (51%) in RPBE.", "In 94 random steps of this kind, a second search with two to four times the tries found a path more than 0.1 eV lower, or one with no barrier, in 6, where barriers averaged 1.0 eV. Six slower ones hadn't ended, and neither search can find a mechanism that wasn't among its routes.", "On our structures, mostly of non-metals, VASP's single points repeated 133 of r²SCAN+rVV10's barriers to 0.008 eV on average (1% of their mean size), and 159 reaction energies to 0.012 eV (1%). A finer k-mesh moved such values by under 0.01 eV on average (under 1%), and by 0.17 eV at most.", "Energies are electronic ones, extrapolated to no smearing, with no zero-point, thermal or entropy terms and no spin–orbit coupling. They hold for this slab and coverage, and the slab's size wasn't varied for this case."], "reacting_bonds": {"site_and_mechanism": "the molecule's H atom bonds to the surface group's H atom, and the rest of the molecule stays on the surface", "bonds_to_form": ["H128–H125"], "bonds_to_break": ["Ge127–H128", "Ga6–H125"], "pairs_that_the_search_drew_together": ["Ge127–Ga1"]}, "outcome": "One saddle was found on the path.", "values": [{"quantity": "barrier", "definition": "The energy of the saddle less that of the path's start.", "eV": {"r²SCAN+rVV10": 0.98, "HSE06-D3(BJ)": 1.01, "rev-vdW-DF2": 0.95, "RPBE": 1.08, "ωB97M-V": 1.32}, "agreement": "The slab's 4 methods with dispersion span 0.37 eV, or 38% of r²SCAN+rVV10's value.", "zero_point_term_to_add_eV": {"r²SCAN+rVV10": -0.06}}, {"quantity": "saddle's energy from the gas", "definition": "The energy of the saddle less that of the reactants apart. It's negative where the saddle lies below the gas's level.", "eV": {"r²SCAN+rVV10": 0.32, "HSE06-D3(BJ)": 0.26, "rev-vdW-DF2": 0.38, "RPBE": 1.02, "ωB97M-V": 0.66}, "agreement": "The slab's 4 methods with dispersion agree on the sign, and span 0.40 eV, or 125% of r²SCAN+rVV10's value. RPBE, without dispersion, has the same sign as r²SCAN+rVV10.", "zero_point_term_to_add_eV": {"r²SCAN+rVV10": -0.04}}, {"quantity": "reverse barrier", "definition": "The energy of the saddle less that of the path's end.", "eV": {"r²SCAN+rVV10": 0.71, "HSE06-D3(BJ)": 0.79, "rev-vdW-DF2": 0.72, "RPBE": 0.8, "ωB97M-V": 1.07}, "agreement": "The slab's 4 methods with dispersion span 0.36 eV, or 51% of r²SCAN+rVV10's value.", "zero_point_term_to_add_eV": {"r²SCAN+rVV10": -0.04}}, {"quantity": "adsorption energy", "definition": "The energy of the path's start less that of the reactants apart. It's negative where the gas binds, before it reacts. Only places near the reacting sites were searched.", "eV": {"r²SCAN+rVV10": -0.66, "HSE06-D3(BJ)": -0.75, "rev-vdW-DF2": -0.57, "RPBE": -0.06, "ωB97M-V": -0.67}, "agreement": "The slab's 4 methods with dispersion agree on the sign, and span 0.18 eV, or 27% of r²SCAN+rVV10's value. RPBE, without dispersion, has the same sign as r²SCAN+rVV10.", "zero_point_term_to_add_eV": {"r²SCAN+rVV10": 0.03}}, {"quantity": "reaction energy", "definition": "The energy of the products apart less that of the reactants apart. It's negative where the step releases energy. The surface after was relaxed from this path's end, and may not be in its lowest form.", "eV": {"r²SCAN+rVV10": -0.43, "HSE06-D3(BJ)": -0.54, "rev-vdW-DF2": -0.43, "RPBE": 0.03, "ωB97M-V": -0.39}, "agreement": "The slab's 4 methods with dispersion agree on the sign, and span 0.15 eV, or 35% of r²SCAN+rVV10's value.", "zero_point_term_to_add_eV": {"r²SCAN+rVV10": -0.11}}, {"quantity": "reaction energy before anything leaves", "definition": "The energy of the path's end less that of the reactants apart.", "eV": {"r²SCAN+rVV10": -0.39, "HSE06-D3(BJ)": -0.53, "rev-vdW-DF2": -0.34, "RPBE": 0.23, "ωB97M-V": -0.41}, "agreement": "The slab's 4 methods with dispersion agree on the sign, and span 0.19 eV, or 49% of r²SCAN+rVV10's value. RPBE, without dispersion, has the opposite sign to r²SCAN+rVV10.", "zero_point_term_to_add_eV": {"r²SCAN+rVV10": 0.0}}, {"quantity": "desorption energy of what leaves", "definition": "The energy of the products apart less that of the path's end. It includes the surface's relaxation afterwards, and no barrier to it was searched for.", "eV": {"r²SCAN+rVV10": -0.04, "HSE06-D3(BJ)": -0.01, "rev-vdW-DF2": -0.09, "RPBE": -0.2, "ωB97M-V": 0.02}, "agreement": "The slab's 4 methods with dispersion lie on both sides of zero, and span 0.11 eV. RPBE, without dispersion, has the same sign as r²SCAN+rVV10.", "zero_point_term_to_add_eV": {"r²SCAN+rVV10": -0.11}}], "rate_constants": {"about": "log₁₀ of rates in s⁻¹ over one saddle at one site, by harmonic transition-state theory. Each takes its method's energies, and r²SCAN+rVV10's quantum vibrations of the atoms that the zero-point terms cover, with those under 50 cm⁻¹ raised to that. The spread is that of the methods with dispersion. It isn't the whole error, since tunnelling, other paths, anharmonic motion and the other atoms' entropy are left out. None is given where a barrier is too low for the theory, or from a molecule that the method binds by under 3kT. They haven't been checked against measurements, and aren't rates of growth or etching.", "tables": [{"of": "From the gas over the saddle. It's for a free site and an ideal gas at 1 Torr, and holds while adsorbed molecules mostly desorb again. None is given where they would mostly fill the site.", "rates": [{"celsius": 700, "log10_per_second": {"r²SCAN+rVV10": 1.3, "HSE06-D3(BJ)": 1.6, "rev-vdW-DF2": 1.0, "RPBE": -2.3, "ωB97M-V": -0.4}, "spread_in_decades": 2.0}, {"celsius": 900, "log10_per_second": {"r²SCAN+rVV10": 1.7, "HSE06-D3(BJ)": 1.9, "rev-vdW-DF2": 1.4, "RPBE": -1.3, "ωB97M-V": 0.3}, "spread_in_decades": 1.6}, {"celsius": 1100, "log10_per_second": {"r²SCAN+rVV10": 2.0, "HSE06-D3(BJ)": 2.2, "rev-vdW-DF2": 1.8, "RPBE": -0.6, "ωB97M-V": 0.8}, "spread_in_decades": 1.4}]}, {"of": "From the path's start over the saddle. The molecule can desorb instead, so this doesn't rank gases by how readily they react.", "rates": [{"celsius": 700, "log10_per_second": {"r²SCAN+rVV10": 7.0, "HSE06-D3(BJ)": 6.8, "rev-vdW-DF2": 7.1, "RPBE": null, "ωB97M-V": 5.2}, "spread_in_decades": 1.9}, {"celsius": 900, "log10_per_second": {"r²SCAN+rVV10": 7.8, "HSE06-D3(BJ)": 7.7, "rev-vdW-DF2": 7.9, "RPBE": null, "ωB97M-V": 6.3}, "spread_in_decades": 1.6}, {"celsius": 1100, "log10_per_second": {"r²SCAN+rVV10": 8.4, "HSE06-D3(BJ)": 8.3, "rev-vdW-DF2": 8.5, "RPBE": null, "ωB97M-V": 7.1}, "spread_in_decades": 1.4}]}]}, "notes": ["A separate search over sites and conformers found no product of this equation alone that lies more than 0.05 eV below this path's."], "states": {"about": "All of these are r²SCAN+rVV10's, unless a key names another method. An atom's number is its place in the cell, and a bonded neighbour is any atom within about 1.3 times the sum of the covalent radii, which at a saddle can be a mere contact. Energies count from the surface before the step, with any arriving gas far away. An imaginary wavenumber is from DFT's curvature along a direction that the optimiser's model gave, so its size is a lower limit. Stiff vibrations are the harmonic ones above 1300 cm⁻¹, of the atoms around the reacting bonds alone. A slab's gap and edges are those of the whole thin slab at its k-points, surface states and underside included, so they aren't the material's own. Those points omit Γ, so they can overstate even the slab's gap, and serve only to compare states. Where a molecule has no bound empty level, its LUMO is a state of its box. The dipole is the whole cell's, and is positive where its positive end is on top.", "in_order": [{"state": "the surface before the step", "is": "a minimum", "lengths_Å": {"Ga6–H125": 1.55}, "stiff_vibrations_per_cm": [1991], "bonded_neighbours_Å": {"Ga1": "N16 1.88, N13 1.88, N23 1.88", "Ga6": "H125 1.55, N17 1.96, N16 1.98, N20 1.99", "H125": "Ga6 1.55"}, "bader_charges_e": {"Ga1": 1.59, "Ga6": 1.49, "H125": -0.37}, "gap_eV": {"r²SCAN+rVV10": 3.24, "HSE06-D3(BJ)": 4.14}, "band_edges_from_the_vacuum_eV": {"r²SCAN+rVV10": {"highest_filled": -7.14, "lowest_empty": -3.9}, "HSE06-D3(BJ)": {"highest_filled": -7.67, "lowest_empty": -3.53}}, "dipole_e_Å": 0.63}, {"state": "the arriving gas", "is": "a molecule of GeH₄", "lengths_Å": {"Ge127–H128": 1.52}, "stiff_vibrations_per_cm": [2165, 2175, 2175, 2176], "bonded_neighbours_Å": {"Ge127": "H128 1.52, H130 1.52, H131 1.52, H129 1.52", "H128": "Ge127 1.52"}, "bader_charges_e": {"Ge127": 1.32, "H128": -0.33}, "homo_lumo_gap_eV": {"r²SCAN+rVV10": 8.5, "HSE06-D3(BJ)": 8.66}}, {"state": "the path's start", "is": "a minimum", "energy_eV": -0.66, "lengths_Å": {"H128–H125": 3.14, "Ge127–H128": 1.58, "Ga6–H125": 1.55, "Ge127–Ga1": 3.43}, "stiff_vibrations_per_cm": [1953, 2012, 2193, 2223, 2225], "bonded_neighbours_Å": {"Ga1": "H128 1.85, N16 1.90, N13 1.90, N23 1.90", "Ga6": "H125 1.55, N17 1.96, N16 1.98, N20 1.98", "H125": "Ga6 1.55", "Ge127": "H130 1.51, H129 1.51, H131 1.51, H128 1.58", "H128": "Ge127 1.58, Ga1 1.85"}, "bader_charges_e": {"Ga1": 1.59, "Ga6": 1.5, "H125": -0.39, "Ge127": 1.36, "H128": -0.42, "sum over the atoms from the gas": 0.09}, "gap_eV": {"r²SCAN+rVV10": 3.23, "HSE06-D3(BJ)": 4.12}, "dipole_e_Å": 1.08, "other_bonds_since_the_reactants": "Ga1–H128 formed"}, {"state": "the saddle", "is": "a saddle", "energy_eV": 0.32, "lengths_Å": {"H128–H125": 1.04, "Ge127–H128": 1.82, "Ga6–H125": 1.7, "Ge127–Ga1": 2.69}, "angles_deg": {"Ge127–H128–H125": 152, "Ga6–H125–H128": 112}, "imaginary_wavenumber_per_cm": 605, "stiff_vibrations_per_cm": [1489, 2097, 2162, 2178], "bonded_neighbours_Å": {"Ga1": "N16 1.94, N13 1.94, N23 1.94, Ge127 2.69", "Ga6": "H125 1.70, N17 1.92, N16 1.93, N20 1.94", "H125": "Ga6 1.70", "Ge127": "H129 1.52, H131 1.52, H130 1.53, H128 1.82, Ga1 2.69", "H128": "Ge127 1.82"}, "bader_charges_e": {"Ga1": 1.45, "Ga6": 1.55, "H125": -0.3, "Ge127": 0.88, "H128": 0.0}, "gap_eV": {"r²SCAN+rVV10": 3.09, "HSE06-D3(BJ)": 3.79}, "dipole_e_Å": 0.83}, {"state": "the path's end", "is": "a minimum", "energy_eV": -0.39, "lengths_Å": {"H128–H125": 0.76, "Ge127–H128": 3.23, "Ga6–H125": 2.26, "Ge127–Ga1": 2.44}, "stiff_vibrations_per_cm": [2099, 2139, 2151, 4168], "bonded_neighbours_Å": {"Ga1": "N23 1.98, N13 1.98, N16 2.01, Ge127 2.44", "Ga6": "N16 1.87, N17 1.88, N20 1.90", "H125": "H128 0.76", "Ge127": "H130 1.52, H129 1.52, H131 1.53, Ga1 2.44", "H128": "H125 0.76"}, "bader_charges_e": {"Ga1": 1.25, "Ga6": 1.62, "H125": -0.01, "Ge127": 0.84, "H128": 0.02}, "gap_eV": {"r²SCAN+rVV10": 3.04, "HSE06-D3(BJ)": 3.78}, "dipole_e_Å": 0.7}, {"state": "the surface after the step", "is": "a minimum", "lengths_Å": {"Ge127–Ga1": 2.48}, "stiff_vibrations_per_cm": [1421, 2130, 2149], "bonded_neighbours_Å": {"Ga1": "N23 1.95, N13 1.96, N16 1.98, Ge127 2.48", "Ga6": "H131 1.88, N16 1.90, N17 1.91, N20 1.93", "Ge127": "H130 1.53, H129 1.53, H131 1.69, Ga1 2.48"}, "bader_charges_e": {"Ga1": 1.38, "Ga6": 1.59, "Ge127": 0.81}, "gap_eV": {"r²SCAN+rVV10": 3.21, "HSE06-D3(BJ)": 4.1}, "band_edges_from_the_vacuum_eV": {"r²SCAN+rVV10": {"highest_filled": -6.76, "lowest_empty": -3.55}, "HSE06-D3(BJ)": {"highest_filled": -7.28, "lowest_empty": -3.19}}, "dipole_e_Å": 0.86, "other_bonds_since_the_reactants": "Ga6–H131 formed"}, {"state": "the leaving gas", "is": "a molecule of H₂", "lengths_Å": {"H128–H125": 0.74}, "stiff_vibrations_per_cm": [4429], "bonded_neighbours_Å": {"H125": "H128 0.74", "H128": "H125 0.74"}, "bader_charges_e": {"H125": 0.0, "H128": 0.0}, "homo_lumo_gap_eV": {"r²SCAN+rVV10": 10.91, "HSE06-D3(BJ)": 11.49}}]}, "structures": {"about": "Positions in Å of the reacting groups and the atoms that hold them, with the vacuum along +z. The slab is periodic in its plane, so two bonded atoms may be printed a cell apart. The minima and saddles are r²SCAN+rVV10's.", "the path's start": "Ga1 3.67 0.00 16.18; Ga6 3.65 3.17 16.51; N13 1.82 0.00 15.76; N16 4.60 1.60 15.76; N17 1.83 3.18 15.76; N20 4.60 4.74 15.77; N23 4.59 -1.61 15.76; H125 3.67 3.14 18.06; Ge127 3.67 -0.01 19.61; H128 3.67 0.01 18.03; H129 2.37 0.67 19.99; H130 3.72 -1.48 19.98; H131 4.91 0.76 20.00", "the saddle": "Ga1 3.67 0.03 16.38; Ga6 3.66 3.14 16.33; N13 1.83 0.01 15.78; N16 4.61 1.58 15.71; N17 1.83 3.18 15.75; N20 4.59 4.75 15.79; N23 4.58 -1.58 15.81; H125 3.62 2.66 17.96; Ge127 3.64 0.11 19.07; H128 3.61 1.63 18.07; H129 2.36 0.45 19.82; H130 3.69 -1.41 18.88; H131 4.87 0.53 19.86", "the path's end": "Ga1 3.65 -0.03 16.56; Ga6 3.66 3.16 16.10; N13 1.83 0.00 15.78; N16 4.60 1.57 15.78; N17 1.81 3.17 15.75; N20 4.60 4.77 15.76; N23 4.59 -1.59 15.79; H125 3.19 3.58 18.27; Ge127 3.67 0.02 19.01; H128 3.83 3.18 18.39; H129 2.27 -0.15 19.60; H130 4.57 -1.07 19.59; H131 4.22 1.35 19.54"}, "run_times": ["relaxations with the learned potential PET-MAD and D3(BJ) (126 atoms): 36 s on 8 vCPUs (AMD EPYC).", "search for the step's paths with the learned potential PET-MAD and D3(BJ), 2 runs (131 atoms): 2,621 to 3,445 s each on 16 vCPUs (AMD EPYC).", "r²SCAN+rVV10 relaxation in our DFT code, with the learned potential PET-MAD choosing the steps, 10 runs (126 to 131 atoms): 61 to 425 s each on 16 vCPUs (AMD EPYC, AMD EPYC 9755, Intel Xeon).", "r²SCAN+rVV10 single point in our DFT code, with a search for lower electronic states, 16 runs (126 to 131 atoms): 111 to 627 s each on 16 vCPUs (AMD EPYC, Intel Xeon, Intel Xeon 6975P-C).", "r²SCAN+rVV10 relaxation of a molecule in our DFT code, with the learned potential PET-MAD choosing the steps, 3 runs (2 to 5 atoms): 14 to 16 s each on 8 vCPUs (AMD EPYC, AMD EPYC 9755).", "r²SCAN+rVV10 single point of a molecule in our DFT code, with a search for lower electronic states, 3 runs (2 to 5 atoms): 15 to 31 s each on 8 vCPUs (AMD EPYC, AMD EPYC 9755).", "r²SCAN+rVV10 search for saddles and their ends in our DFT code, with the learned potential PET-MAD choosing the steps, 2 runs (131 atoms): 1,537 to 3,314 s each on 16 vCPUs (Intel Xeon, Intel Xeon 6975P-C).", "rev-vdW-DF2 single point of a molecule in our DFT code, with a search for lower electronic states, 3 runs (2 to 5 atoms): 11 to 30 s each on 8 vCPUs (AMD EPYC, AMD EPYC 9755).", "RPBE single point of a molecule in our DFT code, with a search for lower electronic states, 3 runs (2 to 5 atoms): 6 to 10 s each on 8 vCPUs (AMD EPYC, AMD EPYC 9755).", "HSE06-D3(BJ) single point of a molecule in our DFT code, with a search for lower electronic states, 3 runs (2 to 5 atoms): 11 to 20 s each on 8 vCPUs (AMD EPYC, AMD EPYC 9755).", "ωB97M-V single point of a molecule in our DFT code, with a search for lower electronic states, 3 runs (2 to 5 atoms): 28 to 68 s each on 8 vCPUs (AMD EPYC, AMD EPYC 9755).", "rev-vdW-DF2 single point in our DFT code, with a search for lower electronic states, 2 runs (126 atoms): 79 to 135 s each on 16 vCPUs (AMD EPYC).", "RPBE single point in our DFT code, with a search for lower electronic states, 2 runs (126 atoms): 74 to 85 s each on 16 vCPUs (AMD EPYC).", "HSE06-D3(BJ) single point in our DFT code, with a search for lower electronic states (126 atoms): 30 s on one H100.", "ωB97M-V single point in our DFT code, with a search for lower electronic states, 2 runs (126 atoms): 67 to 69 s each on one H200.", "rev-vdW-DF2 single points on 4 structures in our DFT code, with a search for lower electronic states, 2 runs (131 atoms): 712 to 1,293 s each on 16 vCPUs (AMD EPYC, Intel Xeon).", "RPBE single points on 4 structures in our DFT code, with a search for lower electronic states, 2 runs (131 atoms): 357 to 791 s each on 16 vCPUs (AMD EPYC, Intel Xeon).", "HSE06-D3(BJ) single points on 4 structures in our DFT code, with a search for lower electronic states (131 atoms): 4,546 s on 16 vCPUs (Intel Xeon).", "a run of our DFT code that needed more memory (129 atoms): 1,315 s on 16 vCPUs (AMD EPYC).", "ωB97M-V single points on 4 structures in our DFT code, with a search for lower electronic states (131 atoms): 6,568 s on 32 vCPUs (Intel Xeon).", "r²SCAN+rVV10 force constants by finite differences in our DFT code, 10 runs (126 to 131 atoms): 433 to 3,661 s each on 16 vCPUs (AMD EPYC, AMD EPYC 9755, Intel Xeon).", "r²SCAN+rVV10 force constants by finite differences in our DFT code, 3 runs (2 to 5 atoms): 22 to 72 s each on 8 vCPUs (AMD EPYC, AMD EPYC 9755).", "HSE06-D3(BJ) single point in our DFT code, with a search for lower electronic states (126 atoms): 25 s on one H200.", "HSE06-D3(BJ) single points on 4 structures in our DFT code, with a search for lower electronic states (131 atoms): 126 s on one H100.", "ωB97M-V single points on 4 structures in our DFT code, with a search for lower electronic states (131 atoms): 288 s on one H100.", "search for the lowest product with the learned potential PET-MAD and D3(BJ) (131 atoms): 274 s on 16 vCPUs (AMD EPYC)."]}